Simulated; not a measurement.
{"formula": "Ge(IO3)4", "space_group": "P-1", "property": "electric field gradients and quadrupole couplings", "method": {"name": "r²SCAN+rVV10", "program": "dft", "known_error": "In our tests on 74 crystals, 83 quadrupole couplings of various elements lay typically 10% from the measured ones, and within 25% four times in five, though small ones can be far off."}, "notes": ["The gradients are for atoms at rest. Vzz is the tensor's principal value of largest size. A coupling is the size of eQVzz/h, for the isotope's tabulated quadrupole moment Q (Stone, IAEA, INDC(NDS)-0833, 2021). A site's number counts its element's sites in the structure's order.", "Spin–orbit coupling is left out, which can move the gradients at and beside I. In our tests it moved some heavy elements' by next to nothing, and Bi's in Bi₂Se₃ by over half.", "The remaining notes are on the crystal's structure and ground state.", "The gap in r²SCAN+rVV10 is typically 20 to 30% too narrow, by our tests."], "values": {"sites": {"Ge": {"Vzz_1e21_V_per_m2": -2.76, "asymmetry": 0.14, "isotope": "73Ge", "quadrupole_coupling_size_MHz": 13.1, "highest_NQR_line_MHz": 2.17}, "I1": {"Vzz_1e21_V_per_m2": -56.2, "asymmetry": 0.22, "Vzz_axis": "at 53° to its shortest bond (to O)", "isotope": "127I", "quadrupole_coupling_size_MHz": 935, "highest_NQR_line_MHz": 278}, "I2": {"Vzz_1e21_V_per_m2": -59.4, "asymmetry": 0.5, "Vzz_axis": "at 38° to its shortest bond (to O)", "isotope": "127I", "quadrupole_coupling_size_MHz": 989, "highest_NQR_line_MHz": 284}, "O1": {"Vzz_1e21_V_per_m2": 14.6, "asymmetry": 0.61, "isotope": "17O", "quadrupole_coupling_size_MHz": 9.02, "highest_NQR_line_MHz": 2.54}, "O2": {"Vzz_1e21_V_per_m2": 15.3, "asymmetry": 0.38, "isotope": "17O", "quadrupole_coupling_size_MHz": 9.49, "highest_NQR_line_MHz": 2.77}, "O3": {"Vzz_1e21_V_per_m2": 13.6, "asymmetry": 0.53, "isotope": "17O", "quadrupole_coupling_size_MHz": 8.42, "highest_NQR_line_MHz": 2.41}, "O4": {"Vzz_1e21_V_per_m2": 13.7, "asymmetry": 0.23, "isotope": "17O", "quadrupole_coupling_size_MHz": 8.47, "highest_NQR_line_MHz": 2.52}, "O5": {"Vzz_1e21_V_per_m2": 14.9, "asymmetry": 0.34, "isotope": "17O", "quadrupole_coupling_size_MHz": 9.21, "highest_NQR_line_MHz": 2.7}, "O6": {"Vzz_1e21_V_per_m2": 15.8, "asymmetry": 0.26, "isotope": "17O", "quadrupole_coupling_size_MHz": 9.78, "highest_NQR_line_MHz": 2.9}}}, "structure": {"cell": {"a": 4.824, "b": 6.325, "c": 8.041, "alpha": 86.67, "beta": 88.79, "gamma": 88.49}, "sites": [["Ge", "1a", 0, 0, 0], ["I", "2i", 0.0095, 0.2956, 0.661], ["I", "2i", 0.4949, 0.2232, 0.2459], ["O", "2i", 0.1554, 0.2277, 0.8717], ["O", "2i", 0.168, 0.5553, 0.6264], ["O", "2i", 0.1926, 0.0557, 0.1938], ["O", "2i", 0.2676, 0.1438, 0.55], ["O", "2i", 0.2979, 0.8129, 0.9458], ["O", "2i", 0.3388, 0.4701, 0.1831]], "relaxed_in": "r²SCAN+rVV10", "starting_structure": "a guess, made by putting other elements into another crystal's structure, and relaxing or resizing it with learned potentials"}, "ground_state": {"method": "r²SCAN+rVV10", "program": "dft", "energy_above_hull_meV_per_atom": 20, "magnetic_order": "none"}, "notes_on_the_results": {"notes": ["By Löwdin's projections, I1's p orbital along the axis of Vzz holds 1.13 electrons, and the two across it 0.84 each on average; I2's p orbital along the axis of Vzz holds 1.10 electrons, and the two across it 0.84 each on average. These counts move charge from anions to cations, so they compare only between sites with like neighbours, and to about 0.03 electron. In our tests such counts followed large changes of a gradient, but not always those of about 10%."]}, "run_times": {"this_property": ["r²SCAN+rVV10 single point with electric field gradients (17 atoms, 160 k-points): 18 s on 16 vCPUs (Intel Xeon).", "r²SCAN+rVV10 single point (17 atoms, 160 k-points): 18 s on 16 vCPUs (Intel Xeon).", "Together these used 9.6 vCPU-minutes."]}}